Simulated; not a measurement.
{"material": "α-In₂Se₃ (fourfold side up) on α-In₂Se₃ (fourfold side down), antiparallel, at −2% biaxial strain", "series": ["α-In₂Se₃ (fourfold side up) on α-In₂Se₃ (fourfold side down), antiparallel: the biaxial strain changes"], "method": "Plane-wave PAW DFT in VASP, with static nuclei and a dipole correction, for a free-standing stack. It's relaxed in r²SCAN+rVV10 at 380 eV and 9×9 k-points, and again in each of rev-vdW-DF2, optB86b-vdW and LDA, on that method's own lattice. The lattice is the lone layer's, with the stated strain (positive is tensile). HSE06-D3(BJ) gives single points on the r²SCAN+rVV10 structures, at 350 eV and 6×6 k-points. Levels are generalised Kohn–Sham ones, on the mesh and the lines of symmetry, or for HSE06 on its mesh and at the main method's edges and valleys. Spin–orbit coupling is left out unless it's named, and starts with spin were tried in r²SCAN+rVV10. Each layer's type of structure is assumed, and it may never have been made in that form. The whole upper layer is shifted along the cell's long diagonal, and at each shift only its mean place in the plane is held. Each stacking keeps its symmetry, which in the hollows is threefold. Barriers and stresses are read from a Fourier series through those energies and slopes. Real bilayers switch by moving their walls, so the barrier gives no coercive field. The FFT grids are set by hand, so that compared runs share them, and VASP warns wherever one is under its accurate size.", "definitions": "In the eclipsed stacking the facing anions lie over each other, and the hollow ones are a third and two thirds of the cell's long diagonal from it. A stacking's letters are its planes' sites from the bottom, with capitals for the anions and a space between layers. Two layers are parallel if the sites run the same way from the first plane of each to its second. The binding energy is against the layers alone on the same lattice, per area of one interface, and a spacing is between the facing planes of atoms. The potential's step is the electrostatic potential in the vacuum above less that below, and so is positive where the dipole points up. An electron's vacuum level is that much higher below than above. The polarisation is the dipole per area, which is ε₀ times the step. The moved electrons are those that cross the middle of a gap as the layers are put together.", "known_errors": ["Against measurements, r²SCAN+rVV10's mean absolute error, as a share of their mean, is 16% for the steps of BN's and four dichalcogenides' parallel stacks of 2 to 6 layers (chiefly Wang et al., arXiv:2108.07659, and Cao et al., arXiv:2407.20303; 14 values, mostly too low; 18% in changes between like cases, with 13 of 16 the right way; mark met); 2.8% for a BN bilayer's steps up to 1.7 GPa (arXiv:2609.30491; 5 values, mostly too high; 13% in changes between like cases, with 10 of 10 the right way; mark met); 6% for the splittings at K between the layers of WSe₂ (2 values; 36% in changes between like cases, with 1 of 1 the right way; mark met); 7% for bilayers' shear modes (10 values, mostly too low; 29% in changes between like cases, with 4 of 4 the right way; mark met); 6% for their breathing modes (7 values, mostly too low; 48% in changes between like cases, with 5 of 5 the right way; mark met); 51% for a shear wall's width in WS₂ (Weston et al., arXiv:1911.12664, who don't define it; 1 value, too high; mark missed); 0.3% for hexagonal layers' lattice constants, against their bulk crystals' (11 values, mostly too high; 2.2% in changes between like cases, with 53 of 53 the right way; mark met); 1.6% for the distances between layers' middles, against their bulk crystals' (13 values, mostly too high; 3.4% in changes between like cases, with 67 of 67 the right way; mark met). The marks are our own, and were set beforehand.", "Barriers and binding energies weren't checked against measurements. In an early sample of these bilayers, the bridge's energy differs from the RPA's by 6% (40 cases, and 30% at worst) in r²SCAN+rVV10, and by 77% (40 cases, mostly above, and 124% at worst) in HSE06-D3(BJ). Neither the RPA nor HSE06-D3(BJ) has its own spacings, on which that energy depends steeply.", "The LDA has no long-range dispersion. Its binding energies in an early sample of bilayers differ from r²SCAN+rVV10's by 34% (144 cases, mostly below, and 50% at worst).", "In an early sample, Quantum ESPRESSO differs from VASP by 7% (47 cases, mostly below, and at worst −9.9 against +1.9 mV) in the step, and 11% (56 cases, mostly below, and 18% at worst) in the bridge's energy. Each such percentage is the sum of the differences' sizes over the sum of the values'. A later case can differ by more than the sample's worst.", "A Janus layer's own step differs between the codes through Quantum ESPRESSO's potentials, which were made for PBE. In one MoSSe layer its step is 11% under VASP's with PseudoDojo's and 5% over with SG15's, while harder potentials move VASP's by under 2%.", "Band edges and gaps weren't checked against measurements. These methods' gaps, HSE06's included, are usually under a free layer's quasiparticle gap.", "Sliding needn't be the easiest way out of a hollow, since a layer of this type can also change into its β form. "], "doubts": ["Some of these results are doubtful; see the notes after them."], "layers_from_the_bottom": [{"layer": "α-In₂Se₃ (fourfold side down)", "structure": "of α-In₂Se₃'s type", "r²SCAN+rVV10": {"own_lattice_constant_A": 4.028, "strain_percent": -2.0, "size_of_its_own_step_V": 1.393}}, {"layer": "α-In₂Se₃ (fourfold side up)", "structure": "of α-In₂Se₃'s type", "r²SCAN+rVV10": {"own_lattice_constant_A": 4.028, "strain_percent": -2.0, "size_of_its_own_step_V": 1.393}}], "symmetry": "The two hollow stackings are each other's mirror images, with the same energy and opposite dipoles. So only the first is listed, and the bridge and the eclipsed stacking have no vertical dipole.", "lattice_constant_A": {"r²SCAN+rVV10": 3.947, "rev-vdW-DF2": 3.976, "optB86b-vdW": 3.966, "LDA": 3.902}, "binding_energy_in_the_lower_hollow_meV_per_A2": {"r²SCAN+rVV10": 16.3, "LDA": 11.08}, "stackings": {"first hollow": {"sites": "AbBcA BaCcB", "spacing_A": {"r²SCAN+rVV10": 3.114, "rev-vdW-DF2": 2.983, "optB86b-vdW": 2.986, "LDA": 2.837}, "potential's_step_mV": {"r²SCAN+rVV10": 16.1, "rev-vdW-DF2": 27.6, "optB86b-vdW": 26.0, "LDA": 35.2, "HSE06-D3(BJ)": 13.4}, "upward_force_left_on_the_upper_layer_eV_per_A_per_cell": {"HSE06-D3(BJ)": -0.113}, "electrons_moved_up_1e12_per_cm2": {"r²SCAN+rVV10": [-0.53]}, "rise_of_the_mean_potential_at_the_atoms_between_the_layers_mV": {"r²SCAN+rVV10": 15.8, "rev-vdW-DF2": 28.1, "rev-vdW-DF2 with spin–orbit coupling": 28.6, "optB86b-vdW": 26.6, "LDA": 36.1, "HSE06": 12.6}, "shear_mode_of_rigid_layers_per_cm": {"r²SCAN+rVV10": 11.7, "optB86b-vdW": 12.2, "LDA": 13.1}, "breathing_mode_of_rigid_layers_per_cm": {"r²SCAN+rVV10": 21.1, "rev-vdW-DF2": 21.3, "optB86b-vdW": 21.3, "LDA": 23.0}, "gap_eV": {"r²SCAN+rVV10": 1.063, "rev-vdW-DF2": 0.52, "rev-vdW-DF2 with spin–orbit coupling": 0.45, "optB86b-vdW": 0.556, "LDA": 0.531, "HSE06": 1.417}, "valence_and_conduction_edges_against_the_vacuum_above_eV": {"r²SCAN+rVV10": [-5.128, -4.065], "rev-vdW-DF2": [-5.098, -4.577], "rev-vdW-DF2 with spin–orbit coupling": [-5.017, -4.567], "optB86b-vdW": [-5.047, -4.491], "LDA": [-4.968, -4.437], "HSE06": [-5.334, -3.917]}, "their_places": {"r²SCAN+rVV10": ["0.26 of the way from Γ to M, with 56% and 44% on the layers from the bottom", "Γ, with 49% and 51% on the layers from the bottom"], "rev-vdW-DF2 with spin–orbit coupling": ["Γ, with 58% and 42% on the layers from the bottom", "Γ, with 48% and 52% on the layers from the bottom"], "HSE06": ["0.26 of the way from Γ to M, with 54% and 46% on the layers from the bottom", "Γ, with 49% and 51% on the layers from the bottom"]}}, "bridge": {"sites": "midway between the hollows", "energy_over_the_first_hollow_meV_per_cell": {"r²SCAN+rVV10": 18.98, "LDA": 21.6, "HSE06-D3(BJ)": 30.88}, "spacing_A": {"r²SCAN+rVV10": 3.249, "LDA": 2.982}, "upward_force_left_on_the_upper_layer_eV_per_A_per_cell": {"HSE06-D3(BJ)": -0.106}}, "eclipsed": {"sites": "AbBcA AcBbA", "energy_over_the_first_hollow_meV_per_cell": {"r²SCAN+rVV10": 90.01, "LDA": 89.51, "HSE06-D3(BJ)": 147.6}, "spacing_A": {"r²SCAN+rVV10": 3.865, "rev-vdW-DF2": 3.781, "optB86b-vdW": 3.773, "LDA": 3.703}, "upward_force_left_on_the_upper_layer_eV_per_A_per_cell": {"HSE06-D3(BJ)": -0.083}}}, "sliding_between_the_hollows": {"change_in_the_step_from_the_first_to_the_second_mV": {"r²SCAN+rVV10": -32.2, "rev-vdW-DF2": -55.1, "optB86b-vdW": -52.0, "LDA": -70.3, "HSE06-D3(BJ)": -26.7}, "half_the_change_in_polarisation_pC_per_m": {"r²SCAN+rVV10": 0.142, "rev-vdW-DF2": 0.244, "optB86b-vdW": 0.23, "LDA": 0.311, "HSE06-D3(BJ)": 0.118}, "methods_agree_on_that_change's_sign": "yes", "barrier_from_the_lower_hollow_meV_per_cell": {"r²SCAN+rVV10": 18.98, "LDA": 21.6}, "barrier_from_the_lower_hollow_meV_per_A2": {"r²SCAN+rVV10": 1.407, "LDA": 1.638}, "largest_shear_stress_out_of_the_lower_hollow_MPa": {"r²SCAN+rVV10": 309.0, "LDA": 364.0}}, "lone_wall_between_opposite_domains": {"model": "These are worked out from each method's sliding curve and the layer's stiffness, by the continuum Frenkel–Kontorova model of two flat sheets that share the strain, and not from a cell with a wall in it. A shear wall runs along the slip, and a tensile one across it. The width is the slip over its steepest gradient.", "layer's_C11_and_C12_N_per_m": {"r²SCAN+rVV10": [85.7, 37.2], "rev-vdW-DF2": [74.1, 32.2], "optB86b-vdW": [74.8, 33.3], "LDA": [81.7, 34.3]}, "shear_wall's_energy_eV_per_nm": {"r²SCAN+rVV10": 0.675, "optB86b-vdW": 0.645, "LDA": 0.718}, "shear_wall's_width_nm": {"r²SCAN+rVV10": 3.74, "optB86b-vdW": 3.33, "LDA": 3.39}, "tensile_wall's_energy_eV_per_nm": {"r²SCAN+rVV10": 1.268, "optB86b-vdW": 1.224, "LDA": 1.332}, "tensile_wall's_width_nm": {"r²SCAN+rVV10": 7.03, "optB86b-vdW": 6.32, "LDA": 6.28}}, "r²SCAN+rVV10_along_the_long_diagonal": {"shift_from_the_eclipsed_stacking_A": [0.0, 1.139, 2.279, 2.849, 3.418], "energy_meV_per_cell": [90.01, 50.07, 0.0, 9.62, 18.98], "spacing_A": [3.865, 3.402, 3.114, 3.171, 3.249], "potential's_step_mV": [0.0, 1.8, 16.1, 16.3, 0.0]}, "r²SCAN+rVV10_structure_in_the_first_hollow": {"cell_A": [[3.4183, -1.9736, 0.0], [3.4183, 1.9736, 0.0], [0.0, 0.0, 31.0]], "fractional_positions": {"Se": "0.0000 0.0000 0.2286; 0.3333 0.3333 0.3510; 0.0000 0.0000 0.4498; 0.3333 0.3333 0.5502; 0.6667 0.6667 0.6490; 0.3333 0.3333 0.7714", "In": "0.3333 0.3333 0.2702; 0.6667 0.6667 0.4062; 0.0000 0.0000 0.5938; 0.6667 0.6667 0.7298"}}, "notes_on_the_results": {"doubts": ["A layer's own planes slip into another stacking at these shifts from the eclipsed one, with these energies a cell over the first hollow: in rev-vdW-DF2 at 1.1 Å (−52 meV); in optB86b-vdW at 1.1 Å (−66 meV). Holding its mean place shears it, which can set that off. Those points are left out below, and where one lies between the hollows no barrier, stress or wall is given. In the hollows the layers may keep their form only by symmetry."]}, "run_times": ["r²SCAN+rVV10 relaxation in VASP, 4 runs (5 atoms): 115 to 255 s each on 8 vCPUs (AMD EPYC, Intel Xeon).", "r²SCAN+rVV10 relaxation in VASP, 8 runs (5 to 10 atoms): 390 to 1,418 s each on 16 vCPUs (AMD EPYC, Intel Xeon).", "r²SCAN+rVV10 single point and bands in VASP (10 atoms): 654 s on 16 vCPUs (Intel Xeon).", "r²SCAN+rVV10 single points in VASP (10 atoms): 655 s on 16 vCPUs (AMD EPYC).", "rev-vdW-DF2 relaxation in VASP, 7 runs (5 to 10 atoms): 92 to 489 s each on 8 vCPUs (AMD EPYC).", "rev-vdW-DF2 relaxation in VASP, 4 runs (10 atoms): 708 to 1,855 s each on 16 vCPUs (AMD EPYC).", "rev-vdW-DF2 single point and bands in VASP (10 atoms): 119 s on 16 vCPUs (Intel Xeon).", "rev-vdW-DF2 single point and bands with spin–orbit coupling in VASP (10 atoms): 858 s on 32 vCPUs (AMD EPYC).", "rev-vdW-DF2 single points in VASP (10 atoms): 961 s on 8 vCPUs (AMD EPYC).", "optB86b-vdW relaxation in VASP, 7 runs (5 to 10 atoms): 72 to 551 s each on 8 vCPUs (AMD EPYC, Intel Xeon).", "optB86b-vdW relaxation in VASP, 4 runs (10 atoms): 515 to 1,877 s each on 16 vCPUs (AMD EPYC).", "optB86b-vdW single point and bands in VASP (10 atoms): 180 s on 16 vCPUs (AMD EPYC).", "optB86b-vdW single points in VASP (10 atoms): 506 s on 8 vCPUs (AMD EPYC).", "LDA relaxation in VASP, 7 runs (5 to 10 atoms): 52 to 183 s each on 8 vCPUs (AMD EPYC, Intel Xeon).", "LDA relaxation in VASP, 3 runs (10 atoms): 345 to 543 s each on 16 vCPUs (AMD EPYC).", "LDA single point and bands in VASP (10 atoms): 161 s on 16 vCPUs (AMD EPYC).", "LDA single points in VASP (10 atoms): 385 s on 8 vCPUs (AMD EPYC).", "HSE06-D3(BJ) single point in VASP, 3 runs (10 atoms): 940 to 1,444 s each on 32 vCPUs (AMD EPYC, Intel Xeon).", "r²SCAN+rVV10 single points with spin in VASP (10 atoms): 537 s on 16 vCPUs (AMD EPYC).", "r²SCAN+rVV10 single points of the layers, together and alone, in VASP (10 atoms): 345 s on 16 vCPUs (AMD EPYC)."]}